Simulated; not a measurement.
{"reaction": "InMe2(OiPr) + HF → InMeF(OiPr) + CH4", "what": "Exchange of Me in isopropoxodimethylindium with HF, in the gas", "ligands": {"Me": "methyl", "OiPr": "isopropoxo"}, "about": "Each species is calculated as one uncharged molecule in vacuum, in its lowest form found, whatever its form in a real solid, liquid or vapour. Molecules are chosen to fill series, and some have never been made.", "series": ["Exchange of Me in MMe2(OiPr) with HF, in the gas", "Exchange of Me in InMe2Z with HF, in the gas", "Exchange of Me in InMe2(OiPr) with a co-reactant, in the gas"], "method": {"program": "The DFT code, in Gaussian basis sets, with all electrons and scalar relativity (X2C).", "structures": "Shapes, conformers and spins were searched with the learned potential OrbMol-v2. The lowest few of each spin were then relaxed in PBE0-D3(BJ), which also gave the harmonic vibrations. That used x2c-TZVPPall on C and H, and the energies' basis on other atoms.", "energies": "Single points on those structures, each with a search for lower electronic states, in x2c-TZVPPall (quadruple zeta from K on) with added diffuse functions, and with no counterpoise correction. Open shells are unrestricted, and so is a singlet where that lowers it. Each species has the spin that is lowest in ωB97M-V, which is the main method. ωB97M(2) is a double hybrid.", "CCSD(T)": "On restricted Hartree–Fock orbitals, in x2c-TZVPPall, plus MP2's change on going to x2c-QZVPPall with added diffuse functions. Hf to Hg instead have cc-pwCVTZ-PP and cc-pwCVQZ-PP, with core potentials. The valence is correlated, with any shells just under it, and the rest is frozen. It isn't extrapolated to a complete basis.", "thermal_terms": "An ideal gas at 1 bar, of rigid rotors with PBE0-D3(BJ)'s unscaled harmonic vibrations. The entropy of modes under about 100 cm⁻¹ is damped by Grimme's formula. Only one conformer counts, so entropies and free energies of floppy molecules are rough. All the methods share these terms, and the spin–orbit shift.", "charges_and_bond_orders": "Intrinsic charges and spin populations come from the DFT code's own form of intrinsic atomic orbitals, and bond orders are Wiberg–Mayer indices in similar orbitals.", "spin_orbit_coupling": "Its shift is that of self-consistent two-component PBE0, in a triple-zeta basis with spin–orbit core potentials on heavy atoms. A light degenerate radical has its first-order lowering instead, and a free F, Cl or Br atom has its hydride's shift plus that lowering (an atom's from the DFT code's built-in PBE atom)."}, "check_against_measurements": "This reaction counts as unchecked, as the check had too few cases like it. On 30 measured exchange enthalpies (nearly all the mean, per ligand, of replacing all of a centre's halides, methyls or hydrides with HF or water), ωB97M-V is off by a mean of 5 kJ/mol (11%), and passes the marks that were set beforehand.", "check_of_the_search": "Of 139 random reactions that were searched again, with 2.5 times the effort and other random starts, 0 of 263 species and 2 of 32 saddles came out over 4 kJ/mol lower. The largest fall in a barrier was 41 kJ/mol (13%). The reaction enthalpies moved by a mean of 0.1 kJ/mol (0.04%). That leaves out 1 whose repeat hadn't ended.", "products_less_reactants": {"enthalpy_at_298_K_kJ_per_mol": {"ωB97M-V": -95.2, "PBE0-D3(BJ)": -90.6, "r²SCAN-D4": -105.5, "ωB97M(2)": -96.5, "CCSD(T)": -88.6}, "agreement": "The 5 values agree on its sign. They span 17 kJ/mol, or 18% of ωB97M-V's.", "its_parts_kJ_per_mol": {"ωB97M-V electronic energy": -99.4, "spin–orbit shift": 0.3, "PBE0-D3(BJ) zero-point energy": 6.1, "heating to 298 K": -2.3}, "PBE0-D3(BJ)_entropy_at_298_K_J_per_mol_K": -19, "ωB97M-V_Gibbs_energy_at_1_bar_kJ_per_mol": {"298 K": -90, "500 K": -86, "700 K": -82}, "D3(BJ)_dispersion's_part_of_PBE0's_value_kJ_per_mol": 2.9}, "barrier": {"path": "One step, in the reactant's spin, in which one molecule of the co-reactant binds to the centre, and passes a hydrogen to the leaving ligand's donor atom. No other mechanism was searched, and one may be faster. Any complex of the two reactants isn't calculated here. Where a Lewis acid meets a base such as NH3 or H2O, the barrier from their complex can be higher by 100 kJ/mol or more.", "search": "It's the lowest found in 32 tries with the learned potential OrbMol-v2, refined in PBE0-D3(BJ). Only the potential's own saddle, which lies close by, was followed downhill to both sides.", "check_against_measurements": "This kind of step is unchecked, as the check had no such case. A check on 9 measured activation energies (of β-hydride elimination from alkyls of B, Al and Ga, and of the decay of SiH4, Si2H6 and GeH4) missed its marks, as only 5 gave a saddle in PBE0. With ωB97M-V added for such saddles, 9 of the same cases give one, and ωB97M-V is off by a mean of 10 kJ/mol (6.3%), and most on Si2H6, whose saddle lies under its products. Its changes between like molecules are 83% off, and too few are clear for a verdict.", "from_the_separate_reactants_to_the_saddle_without_tunnelling": {"enthalpy_at_298_K_kJ_per_mol": {"ωB97M-V": 20.6, "PBE0-D3(BJ)": 16.3, "r²SCAN-D4": 2.0, "ωB97M(2)": 24.9, "CCSD(T)": 31.1}, "agreement": "The 5 values leave its sign open, as at least one is within 4 kJ/mol of zero. They span 29 kJ/mol, or 141% of ωB97M-V's.", "its_parts_kJ_per_mol": {"ωB97M-V electronic energy": 27.2, "spin–orbit shift": 0.3, "PBE0-D3(BJ) zero-point energy": -1.9, "heating to 298 K": -5.0}, "PBE0-D3(BJ)_entropy_at_298_K_J_per_mol_K": -149, "ωB97M-V_Gibbs_energy_at_1_bar_kJ_per_mol": {"298 K": 65, "500 K": 95, "700 K": 126}, "D3(BJ)_dispersion's_part_of_PBE0's_value_kJ_per_mol": -5.4}, "saddle_in_PBE0-D3(BJ)": {"imaginary_wavenumber_cm⁻¹": 953, "breaking": [{"bond": "F–H", "length_Å": 1.136, "order": 0.39}, {"bond": "In–C", "length_Å": 2.352, "order": 0.43}], "forming": [{"bond": "C–H", "length_Å": 1.448, "order": 0.38}, {"bond": "In–F", "length_Å": 2.253, "order": 0.24}], "moving_hydrogen's_intrinsic_charge_e": 0.36, "centre's_intrinsic_charge_e": 1.24, "atoms_Å": "In 0.000 0.000 0.000; C -1.973 1.280 -0.034; H -2.742 0.521 0.115; H -2.360 2.202 0.419; H -1.887 1.514 -1.098; C -0.046 -2.026 0.637; H 0.828 -2.553 0.260; H -0.948 -2.510 0.267; H -0.049 -2.048 1.725; C 1.708 2.402 -3.022; C 1.274 2.194 -1.584; C 2.226 2.859 -0.606; O 1.206 0.806 -1.346; H 2.695 1.961 -3.178; H 1.009 1.921 -3.707; H 1.760 3.466 -3.267; H 0.281 2.656 -1.459; H 3.222 2.420 -0.704; H 1.885 2.719 0.421; H 2.301 3.932 -0.797; F -0.102 1.459 1.714; H -0.992 1.492 1.010"}}, "rates": {"method": "Transition-state theory for this one path, with no tunnelling or recrossing, for a free precursor molecule in 100 Pa of the co-reactant. It's capped where the step or its reverse would outrun the collisions of hard spheres 5 Å across. Where the two bind by over about 90 kJ/mol, most of the precursor can be held as their complex, and reacts more slowly than this. It's the forward rate alone, in the high-pressure limit, so a small molecule at a reactor's pressure can be far slower, and a surface far faster. The rates aren't checked against measurements, and an error of 10 kJ/mol changes one 8-fold at 300 °C. The methods share their entropies, whose error can be tenfold too, and isn't in the spread.", "200 °C": {"log10_of_the_rate_per_s": {"ωB97M-V": -0.1, "PBE0-D3(BJ)": 0.4, "r²SCAN-D4": 2.0, "ωB97M(2)": -0.6, "CCSD(T)": -1.3}, "spread_across_methods_in_powers_of_ten": 3.2, "in_ωB97M-V": {"set_by": "the saddle", "ΔH_kJ_per_mol": 20, "log10_of_the_prefactor_of_exp(−ΔH/RT)_per_s": 2.1}}, "300 °C": {"log10_of_the_rate_per_s": {"ωB97M-V": 0.4, "PBE0-D3(BJ)": 0.8, "r²SCAN-D4": 2.1, "ωB97M(2)": 0.0, "CCSD(T)": -0.6}, "spread_across_methods_in_powers_of_ten": 2.7, "in_ωB97M-V": {"set_by": "the saddle", "ΔH_kJ_per_mol": 20, "log10_of_the_prefactor_of_exp(−ΔH/RT)_per_s": 2.2}}, "400 °C": {"log10_of_the_rate_per_s": {"ωB97M-V": 0.7, "PBE0-D3(BJ)": 1.0, "r²SCAN-D4": 2.1, "ωB97M(2)": 0.4, "CCSD(T)": -0.1}, "spread_across_methods_in_powers_of_ten": 2.3, "in_ωB97M-V": {"set_by": "the saddle", "ΔH_kJ_per_mol": 20, "log10_of_the_prefactor_of_exp(−ΔH/RT)_per_s": 2.2}}}, "species": [{"species": "InMe2(OiPr)", "name": "isopropoxodimethylindium", "formula": "C5H13InO", "spin": "singlet", "starts_relaxed": {"by the learned potential": 32, "by DFT, until clearly higher": 2}, "in_PBE0-D3(BJ)": {"bonds_to_the_centre": [{"ligand": "Me", "count": 2, "distances_Å": {"In–C": 2.145}, "bond_order": 0.85, "relaxed_force_constant_N_per_m": 192, "ligand's_intrinsic_charge_e": -0.3}, {"ligand": "OiPr", "count": 1, "distances_Å": {"In–O": 2.009}, "bond_order": 0.75, "relaxed_force_constant_N_per_m": 260, "ligand's_intrinsic_charge_e": -0.51}], "angles_degrees": {"C–In–C": [139], "C–In–O": [108, 113]}, "centre's_charge_e": {"intrinsic": 1.1, "Bader": 1.39}, "dipole_moment_D": 2.29, "highest_filled_level_eV": -6.96, "orbital_gap_eV": 6.15, "zero_point_energy_kJ_per_mol": 441.5, "entropy_at_298_K_J_per_mol_K": 463, "strongest_harmonic_infrared_bands_[cm⁻¹,km/mol]": [[744, 83], [1012, 87], [1167, 103], [1191, 66], [2926, 60]], "atoms_Å": "In 0.000 0.000 0.000; C -1.378 1.549 0.552; H -1.833 1.351 1.521; H -0.859 2.506 0.583; H -2.169 1.611 -0.197; C 0.320 -2.076 0.388; H 1.169 -2.411 -0.205; H -0.562 -2.659 0.123; H 0.532 -2.240 1.445; C 0.541 2.106 -2.914; C 1.507 1.947 -1.750; C 2.935 2.238 -2.174; O 1.452 0.646 -1.230; H 0.782 1.382 -3.695; H -0.488 1.929 -2.589; H 0.590 3.111 -3.341; H 1.228 2.687 -0.980; H 3.240 1.535 -2.952; H 3.612 2.119 -1.327; H 3.036 3.254 -2.562"}}, {"species": "HF", "name": "hydrogen fluoride", "formula": "HF", "smiles": "F", "spin": "singlet"}, {"species": "InMeF(OiPr)", "name": "fluoro(isopropoxo)(methyl)indium", "formula": "C4H10FInO", "spin": "singlet", "starts_relaxed": {"by the learned potential": 32, "by DFT, until clearly higher": 3}, "in_PBE0-D3(BJ)": {"bonds_to_the_centre": [{"ligand": "Me", "count": 1, "distances_Å": {"In–C": 2.12}, "bond_order": 0.91, "relaxed_force_constant_N_per_m": 208, "ligand's_intrinsic_charge_e": -0.24}, {"ligand": "F", "count": 1, "distances_Å": {"In–F": 1.971}, "bond_order": 0.58, "relaxed_force_constant_N_per_m": 287, "ligand's_intrinsic_charge_e": -0.63}, {"ligand": "OiPr", "count": 1, "distances_Å": {"In–O": 1.972}, "bond_order": 0.82, "relaxed_force_constant_N_per_m": 293, "ligand's_intrinsic_charge_e": -0.43}], "angles_degrees": {"C–In–F": [119], "C–In–O": [131], "F–In–O": [111]}, "centre's_charge_e": {"intrinsic": 1.3, "Bader": 1.64}, "dipole_moment_D": 2.46, "highest_filled_level_eV": -7.59, "orbital_gap_eV": 6.32, "zero_point_energy_kJ_per_mol": 355.0, "entropy_at_298_K_J_per_mol_K": 432, "strongest_harmonic_infrared_bands_[cm⁻¹,km/mol]": [[549, 91], [1004, 90], [1167, 92], [1197, 63], [3115, 52]], "atoms_Å": "In 0.000 0.000 0.000; C 0.620 0.979 -1.775; H -0.091 0.788 -2.575; H 0.685 2.048 -1.583; H 1.605 0.608 -2.054; F 1.174 0.072 1.582; C -2.021 -0.597 2.741; C -1.900 -1.635 1.641; C -0.866 -2.694 1.976; O -1.634 -1.033 0.391; H -2.329 -1.055 3.684; H -2.760 0.159 2.470; H -1.055 -0.109 2.907; H -2.875 -2.127 1.520; H 0.112 -2.229 2.135; H -1.132 -3.230 2.890; H -0.789 -3.420 1.165"}}, {"species": "CH4", "name": "methane", "formula": "CH4", "smiles": "C", "spin": "singlet"}], "run_times": ["search over shapes, conformers and spins, with the learned potential OrbMol-v2, 4 runs (2 to 20 atoms): 10 to 149 s each on 4 vCPUs (AMD EPYC).", "PBE0-D3(BJ) relaxations and vibrations, in the DFT code, 2 runs (17 to 20 atoms): 270 to 286 s each on 8 vCPUs (AMD EPYC).", "single points in four functionals, with PBE0's charges and bond orders, in the DFT code, 3 runs (17 to 22 atoms): 126 to 148 s each on 8 vCPUs (AMD EPYC).", "PBE0-D3(BJ) relaxations and vibrations, in the DFT code, 2 runs (2 to 5 atoms): 4 to 7 s each on 4 vCPUs (AMD EPYC).", "single points in four functionals, with PBE0's charges and bond orders, in the DFT code, 2 runs (2 to 5 atoms): 9 to 14 s each on 4 vCPUs (AMD EPYC).", "PBE0 single points without and with spin–orbit coupling, in the DFT code, 2 runs (20 to 22 atoms): 12 to 21 s each on 8 vCPUs (AMD EPYC).", "CCSD(T) in a triple-zeta basis, and MP2 in a quadruple-zeta one, in the DFT code, 2 runs (17 to 20 atoms): 291 to 417 s each on 16 vCPUs (AMD EPYC).", "PBE0 single points without and with spin–orbit coupling, in the DFT code, 3 runs (2 to 17 atoms): 3 to 15 s each on 4 vCPUs (AMD EPYC).", "CCSD(T) in a triple-zeta basis, and MP2 in a quadruple-zeta one, in the DFT code, 2 runs (2 to 5 atoms): 3 to 5 s each on 4 vCPUs (AMD EPYC).", "search for the saddle point, with the learned potential OrbMol-v2 (22 atoms): 409 s on 4 vCPUs (AMD EPYC).", "PBE0-D3(BJ) saddle search and vibrations, in the DFT code (22 atoms): 203 s on 8 vCPUs (AMD EPYC).", "CCSD(T) in a triple-zeta basis, and MP2 in a quadruple-zeta one, in the DFT code (22 atoms): 373 s on 32 vCPUs (AMD EPYC)."]}